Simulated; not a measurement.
{"what": "The passage of one Pt atom through monolayer 1T-SnS₂ with no defect.", "series": ["Metals through monolayer 1T-SnS₂ with no defect (the metal changes)", "Pt through openings in monolayer 1T-SnS₂ (the opening changes)", "Pt through sheets with no defect (the sheet changes)"], "method": "Plane-wave PAW DFT in our DFT code, with a smooth cutoff about 570 eV, Gaussian smearing of 0.01 eV, a dipole correction and a search for lower electronic states at each minimum and top. Structures, and every value that names no other method, are from r²SCAN+rVV10 on Γ alone, at its own lattice constant. The values of HSE06+rVV10, rev-vdW-DF2, RPBE are single points at those structures, and not their own minima or saddles. HSE06's rVV10 has our DFT code's own fitted damping. RPBE has no dispersion. Each value under energies includes the change that r²SCAN+rVV10 gave on a Γ-centred 3×3 k-mesh. The periodic cell is neutral, with one guest, and the sheet free-standing, with no substrate, metal film or field. Energies are static, with no zero-point or thermal terms, and with collinear spin and no spin–orbit coupling.", "search": "The learned potential PET-MAD-S 1.6 proposed the structures: it dropped the atom on up to ten spots of each face (or of one, where they're alike) and put it at 16 random places in the sheet, all within 2.4 Å of the cell's middle, and relaxed 2 ways through, of which 2 had their minima relaxed in DFT. The minima and tops given here were then relaxed in r²SCAN+rVV10, with every atom free and the cell fixed, the tops by a climbing elastic band. The atom was also dropped on any of the usual sites that those lacked in r²SCAN+rVV10 itself. The path is the lowest over all those hops, which may be joined through copies by symmetry. Hops that looked far lower than the highest weren't climbed. No path was tried on which the atom stays behind in place of one of the sheet's, so a lower route may exist.", "lab_check": "The barriers are unchecked, as we found no measured one for a metal's passage through a known opening. Against related measurements, mostly on supported sheets or bulk crystals, r²SCAN+rVV10 missed two of our marks. Taking a top under the free atom's energy plus 0.3 eV as passable, it gave 4 of 5 reported outcomes (3 of them inferred with DFT's help), but not the only one that was blocked, Au at bilayer silica. For K on graphene it gave a binding 46% (0.46 eV) stronger, and a height just over 7% lower, than those on graphite, against marks of 25% and 7%. It met our marks on 6 bond lengths in graphene's holes (1.2% off on average; 4 are EXAFS fits of N-doped carbon powders) and on adatoms' sites and magnetism (5 of 6 right, but not Co's site).", "known_errors": "The search can miss a lower path or minimum. A second one, with other random starts and twice the effort, moved 5 of 58 random cases' barriers by over 0.1 eV: one down by 0.4 eV (53%), and four up by 8 to 14%. Another learned potential led DFT to a barrier over 0.1 eV lower in 2 of 27 (by 4 to 5%), and to such a deeper minimum in 1 of 28 (by 7% of its binding). Cells about twice as large moved 10 barriers by 0.05 eV on average (1.5% of their mean, but 45% of the smallest), and their binding energies by up to 7%, though the cases that depend most on the k-mesh weren't among them. In 4 cases VASP, on the same structures, differed by up to 0.02 eV in the barrier (at most 8%) and up to 0.13 eV in the binding energy (29% of that one).", "definitions": "A minimum counts if the guest has pulled none of the sheet's atoms from its place, or else only where no other was found. A landing is the lowest such one that an atom dropped from that side relaxed into, which can lie within the sheet, or at which the proposed paths stopped at over 2.0 Å from the middle on that side, if the way from there has the same top. A barrier is the path's top over that landing, so it leaves out the energy to get away again afterwards. The binding energy is the free atom's and the empty sheet's, less that of the deepest minimum that counts, which needn't lie on the path. A height is over the sheet's middle plane, as that lies about the atom. The solid metal is fcc Pt. An atom is out of its place if it has lost over half of its bonds or, except at a landing, if the guest has taken its site. Such exchanges weren't searched for, and can lie much deeper.", "empty_sheet": {"cell": "Sn16S32", "unstrained_lattice_constant_A": 3.655, "faces_are_alike": true, "widest_straight_channel_radius_to_the_nuclei_A": 1.21, "cell_moment_muB": {"r²SCAN+rVV10": 0.0, "HSE06+rVV10": 0.0, "rev-vdW-DF2": 0.0, "RPBE": 0.0}, "highest_filled_and_lowest_empty_level_from_the_upper_vacuum_eV": {"r²SCAN+rVV10": [-7.16, -5.14], "HSE06+rVV10": [-7.49, -4.97]}}, "free_atom_moment_muB": {"r²SCAN+rVV10": 2.0, "HSE06+rVV10": 2.0, "rev-vdW-DF2": 2.0, "RPBE": 2.0}, "energies": {"barrier_from_above_eV": {"r²SCAN+rVV10": 2.28, "HSE06+rVV10": 2.23, "rev-vdW-DF2": 2.25, "RPBE": 2.2}, "binding_energy_eV": {"r²SCAN+rVV10": 4.97, "HSE06+rVV10": 4.65, "rev-vdW-DF2": 4.98, "RPBE": 3.92}, "top_over_the_free_atom_eV": {"r²SCAN+rVV10": -2.69, "HSE06+rVV10": -2.42, "rev-vdW-DF2": -2.73, "RPBE": -1.72}, "deepest_minimum_over_the_solid_metal_eV": {"r²SCAN+rVV10": 1.14}, "top_over_the_solid_metal_eV": {"r²SCAN+rVV10": 3.42}}, "rates": {"about": "log₁₀ of the passages a second of an atom at the upper landing, by Arrhenius's law with an assumed, and not calculated, attempt frequency of 10¹³ per second. It leaves out getting away on the far side, and the atom's leaving by easier ways.", "at_100_C": {"r²SCAN+rVV10": -17.8, "HSE06+rVV10": -17.1, "rev-vdW-DF2": -17.4, "RPBE": -16.7, "spread_in_decades": 1.1}, "at_400_C": {"r²SCAN+rVV10": -4.1, "HSE06+rVV10": -3.7, "rev-vdW-DF2": -3.8, "RPBE": -3.5, "spread_in_decades": 0.6}}, "structures": {"about": "Cartesian positions in Å, from r²SCAN+rVV10, of the guest and of 24 of the sheet's atoms about its way.", "cell": [[14.62, 0.0, 0.0], [-7.31, 12.662, 0.0], [0.0, 0.0, 17.0]], "empty": ["Sn -0.91 1.58 0.00", "S 0.91 0.53 1.46", "S -0.91 -0.53 -1.46", "Sn -2.74 4.75 0.00", "S -0.91 3.69 1.46", "S -2.74 2.64 -1.46", "Sn 0.91 -1.58 0.00", "S 2.74 -2.64 1.46", "S 0.91 -3.69 -1.46", "Sn 2.74 1.58 0.00", "S 4.57 0.53 1.46", "S 2.74 -0.53 -1.46", "Sn 0.91 4.75 0.00", "S 2.74 3.69 1.46", "S 0.91 2.64 -1.46", "Sn 4.57 -1.58 0.00", "S -4.57 -2.64 1.46", "Sn -4.57 1.58 0.00", "S -2.74 0.53 1.46", "S -4.57 -0.53 -1.46", "Sn -0.91 -4.75 0.00", "Sn -2.74 -1.58 0.00", "S -0.91 -2.64 1.46", "S -2.74 -3.69 -1.46"]}, "run_times": ["relaxation with r²SCAN+rVV10 in our DFT code (3 atoms): 7 s on 8 vCPUs (AMD EPYC).", "starting structures, relaxed by the learned potential PET-MAD-S 1.6 (48 atoms): 23 s on 4 vCPUs (AMD EPYC).", "r²SCAN+rVV10 relaxations in our DFT code, with searches for lower electronic states, 10 runs (48 to 49 atoms): 19 to 242 s each on 16 vCPUs (AMD EPYC).", "a search for resting places and paths, by the learned potential PET-MAD-S 1.6 (49 atoms): 304 s on 8 vCPUs (AMD EPYC).", "r²SCAN+rVV10 climbing elastic band in our DFT code, with a search for lower electronic states at its top, 3 runs (49 atoms): 467 to 531 s each on 16 vCPUs (AMD EPYC).", "single points in our DFT code, with searches for lower electronic states, by r²SCAN+rVV10, rev-vdW-DF2, RPBE, 4 runs (1 to 49 atoms): 219 to 464 s each on 16 vCPUs (AMD EPYC).", "HSE06+rVV10 single point in our DFT code, started from r²SCAN+rVV10's, with searches for lower electronic states, 4 runs (1 to 49 atoms): 19 to 45 s each on one H200.", "single points in our DFT code, with searches for lower electronic states, by r²SCAN+rVV10 (48 atoms): 31 s on 16 vCPUs (AMD EPYC).", "r²SCAN+rVV10 relaxation of the solid metal in our DFT code (1 atoms): 10 s on 8 vCPUs (AMD EPYC)."]}